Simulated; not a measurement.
{"formula": "Sm4Co3Ga16", "space_group": "P4/mmm", "property": "optical response and colour of a metal", "method": {"name": "r²SCAN", "program": "our DFT code", "known_error": "In our tests on 21 metals, its reflectance near 633 nm missed the measured one by 4 percentage points in the median, but by 19 to 28 in copper, TiN and AuAl₂, and in an earlier test by 38 in VN."}, "notes": ["The spectrum is that of independent particles, without local fields or spin–orbit coupling. The free electrons' damping isn't calculated, but taken as 0.1 eV. The transitions between bands are smeared by 0.1 eV, and their lifetimes, which would smooth peaks and dips, are left out.", "A reflectance is a flat surface's at normal incidence, and the colour is that of its mirror reflection in daylight. They and ε are means over polarisations. The film is free-standing and has that mean ε, and the sunlight is AM1.5G. The sphere is far smaller than the wavelength, and a value for a range is a mean over photon energy. The dip is the lowest clear local minimum from 390 to 750 nm, and its place is only rough.", "The 4f electrons of Sm are held in the core, so every transition from or to them is missing.", "The lowest plasmon is taken as the first energy at which ε₁ rises through zero with an ε₂ under 2, or under 5 if that zero is sharp. The strongest peak of energy loss can lie far higher. Over 8 eV ε₁ often grazes zero, so the plasmon can be many eV wide, and another zero could have counted. Its energy hasn't been tested against measurement.", "The remaining notes are on the crystal's structure and ground state.", "Sm is calculated as trivalent, with its 4f electrons held in the core, so their moment and levels are left out. Its PAW file is pslibrary's, regenerated with an added f projector that was set by agreement with VASP."], "structure": {"cell": {"a": 6.026, "c": 11.132}, "sites": [["Sm", "4i", 0, 0.5, 0.196], ["Co", "1a", 0, 0, 0], ["Co", "2e", 0, 0.5, 0.5], ["Ga", "2g", 0, 0, 0.2196], ["Ga", "2h", 0.5, 0.5, 0.1916], ["Ga", "4j", 0.281, 0.281, 0], ["Ga", "8r", 0.2488, 0.2488, 0.3869]], "relaxed_in": "r²SCAN", "starting_structure": "a measured one from the Crystallography Open Database"}, "values": {"unscreened_plasma_energy_of_free_electrons_eV": 2.74, "least_unscreened_plasma_energy_over_polarisations_eV": 1.54, "polarisation_of_plasmon_and_onset": "across c", "lowest_plasmon_eV": 14.7, "interband_onset_eV": null, "reflectance_percent": {"450 nm": 57, "550 nm": 57, "633 nm": 58, "650 nm": 58}, "permittivity_at_633_nm": {"ε1": 5.3, "ε2": 31}, "dip_in_reflectance": {"wavelength_nm": 460, "reflectance_percent": 57}, "interband_ε2": {"0.5 eV": 33, "0.75 eV": 32, "1 eV": 46, "1.25 eV": 36, "1.5 eV": 35, "2 eV": 30, "3 eV": 24, "5 eV": 8.5}, "colour_CIELAB": {"L*": 80, "a*": 0, "b*": 0, "C*": 0}, "sunlight_absorbed_by_an_opaque_piece_percent": 41, "daylight_through_a_10_nm_film_percent": 15, "width_of_hyperbolic_range_eV": 0.0, "absorption_of_a_small_sphere_in_water_um2_per_um3": {"400 to 700 nm": 9.6, "700 to 1350 nm": 3.4}, "mean_interband_ε2_from_800_to_2500_nm": 36}, "ground_state": {"method": "r²SCAN", "program": "our DFT code", "energy_above_hull_meV_per_atom": 0, "magnetic_order_without_4f_moments": "none"}, "notes_on_the_results": {"notes": ["The free electrons' plasma energy is 2.74 eV (3.2 across c and 1.5 along c). The plasmon is given for light polarised across c, where the crystal conducts best. That polarisation's ε₁ first rises through zero at 0.49 eV, but with an ε₂ of 38 that is too damped to count as a plasmon. The lowest zero that is sharp, or has little loss, is the plasmon at 14.70 eV.", "Up to 8 eV, the mean ε₂ of the transitions between bands has a local peak of 45 at 1.0 eV. For light polarised across c, the ε₂ of the transitions between bands is already over 1 at 0.3 eV, the lowest energy that is looked at, so no onset is given. A clear window, in which it stays under 1 just above the plasmon, is looked for only where the plasmon lies under 5 eV.", "At 633 nm, depending on the polarisation, it reflects 56% across c and 62% along c, a contrast of 6 points.", "The absorption of a small sphere of it in water has no strong, clear peak between 0.5 and 5 eV, but rises to 62 μm² per μm³ by 5 eV. The sphere's plasmon needs ε₁ near −3.5 and a small ε₂.", "From 2.48 eV to 2.84 eV, ε₁ is negative for one polarisation and positive for another, and that is the widest of several such stretches. But to count as hyperbolic it has to be larger in size than ε₂ in both, and no such range is 0.05 eV wide. Within that stretch it comes nearest at 2.72 eV, where ε is 1.9 + 23i across c and −2.7 + 27i along c."]}, "run_times": {"this_property": ["Our DFT code, r²SCAN single point with independent-particle optics (23 atoms, 150 k-points, 75-point k-mesh for the optics, 307 bands, k·p interpolation between the k-points): 4.3 min on 4 vCPUs (AMD EPYC)."]}}